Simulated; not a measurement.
{"reaction": "RuF6 + SiH4 → RuHF5 + SiH3F", "what": "Exchange of F in ruthenium hexafluoride with SiH4, giving the hydride and SiH3–F, in the gas", "about": "Each species is calculated as one uncharged molecule in vacuum, in its lowest form found, whatever its form in a real solid, liquid or vapour. Molecules are chosen to fill series, and some have never been made.", "series": ["Exchange of F in MF6 with SiH4, giving the hydride and SiH3–F, in the gas", "Exchange of F in RuF6 with a co-reactant, in the gas"], "method": {"program": "The DFT code, in Gaussian basis sets, with all electrons and scalar relativity (X2C).", "structures": "Shapes, conformers and spins were searched with the learned potential OrbMol-v2. The lowest few of each spin were then relaxed in PBE0-D3(BJ), which also gave the harmonic vibrations. That used x2c-TZVPPall on C and H, and the energies' basis on other atoms.", "energies": "Single points on those structures, each with a search for lower electronic states, in x2c-TZVPPall (quadruple zeta from K on) with added diffuse functions, and with no counterpoise correction. Open shells are unrestricted, and so is a singlet where that lowers it. Each species has the spin that is lowest in ωB97M-V, which is the main method. ωB97M(2) is a double hybrid. Its second-order term can fail badly for a partly filled d shell, above all in the first row.", "CCSD(T)": "On restricted Hartree–Fock orbitals, in x2c-TZVPPall, plus MP2's change on going to x2c-QZVPPall with added diffuse functions. Hf to Hg instead have cc-pwCVTZ-PP and cc-pwCVQZ-PP, with core potentials. The valence is correlated, with any shells just under it, and the rest is frozen. It isn't extrapolated to a complete basis.", "thermal_terms": "An ideal gas at 1 bar, of rigid rotors with PBE0-D3(BJ)'s unscaled harmonic vibrations. The entropy of modes under about 100 cm⁻¹ is damped by Grimme's formula. Only one conformer counts, so entropies and free energies of floppy molecules are rough. All the methods share these terms, and the spin–orbit shift.", "charges_and_bond_orders": "Intrinsic charges and spin populations come from the DFT code's own form of intrinsic atomic orbitals, and bond orders are Wiberg–Mayer indices in similar orbitals.", "spin_orbit_coupling": "Its shift is that of self-consistent two-component PBE0, in a triple-zeta basis with spin–orbit core potentials on heavy atoms. A light degenerate radical has its first-order lowering instead, and a free F, Cl or Br atom has its hydride's shift plus that lowering (an atom's from the DFT code's built-in PBE atom)."}, "check_against_measurements": "This reaction counts as unchecked, as the check had too few cases like it. On 30 measured exchange enthalpies (nearly all the mean, per ligand, of replacing all of a centre's halides, methyls or hydrides with HF or water), ωB97M-V is off by a mean of 5 kJ/mol (11%), and passes the marks that were set beforehand.", "check_of_the_search": "Of 139 random reactions that were searched again, with 2.5 times the effort and other random starts, 0 of 263 species and 2 of 32 saddles came out over 4 kJ/mol lower. The largest fall in a barrier was 41 kJ/mol (13%). The reaction enthalpies moved by a mean of 0.1 kJ/mol (0.04%). That leaves out 1 whose repeat hadn't ended.", "doubts": ["Some of these results are doubtful; see the notes after them."], "products_less_reactants": {"enthalpy_at_298_K_kJ_per_mol": {"ωB97M-V": -166.8, "PBE0-D3(BJ)": -141.4, "r²SCAN-D4": -102.9, "ωB97M(2)": -135.5, "CCSD(T)": -181.8}, "agreement": "The 5 values agree on its sign. They span 79 kJ/mol, or 47% of ωB97M-V's.", "its_parts_kJ_per_mol": {"ωB97M-V electronic energy": -172.6, "spin–orbit shift": 2.3, "PBE0-D3(BJ) zero-point energy": 5.9, "heating to 298 K": -2.5}, "PBE0-D3(BJ)_entropy_at_298_K_J_per_mol_K": 41, "ωB97M-V_Gibbs_energy_at_1_bar_kJ_per_mol": {"298 K": -179, "500 K": -187, "700 K": -193}, "D3(BJ)_dispersion's_part_of_PBE0's_value_kJ_per_mol": 0.5}, "barrier": {"path": "One step, in the reactant's spin, in which one molecule of silane passes a hydrogen to the centre and takes the ligand, through a four-membered ring. No other mechanism was searched, and one may be faster. Oxidative addition followed by reductive elimination, a common path on a centre with d electrons to spare, wasn't searched.", "no_result": "In 48 tries the learned potential OrbMol-v2 found no saddle point that joins these reactants and products. That doesn't show that there is none."}, "species": [{"species": "RuF6", "name": "ruthenium hexafluoride", "formula": "F6Ru", "spin": "triplet", "⟨S²⟩_in_ωB97M-V": 2.007, "spins_tried": ["singlet", "triplet"], "electronic_energies_of_other_low_spins_over_this_one_kJ_per_mol": {"broken-symmetry singlet (a mixture of spins, with ⟨S²⟩ = 1.00 in ωB97M-V)": {"ωB97M-V": 28.8, "PBE0-D3(BJ)": 29.0, "r²SCAN-D4": 30.2, "ωB97M(2)": 28.3}}, "starts_relaxed": {"by the learned potential": 34, "by DFT, until clearly higher": 11}, "in_PBE0-D3(BJ)": {"bonds_to_the_centre": [{"ligand": "F", "count": 6, "distances_Å": {"Ru–F": 1.808}, "bond_order": 0.74, "relaxed_force_constant_N_per_m": 181, "ligand's_intrinsic_charge_e": -0.38}], "angles_degrees": {"F–Ru–F": [89, 91, 180]}, "centre's_charge_e": {"intrinsic": 2.28, "Bader": 2.79}, "centre's_intrinsic_spin_population": 1.39, "dipole_moment_D": 0.0, "highest_filled_level_eV": -11.18, "orbital_gap_eV": 2.7, "zero_point_energy_kJ_per_mol": 35.0, "entropy_at_298_K_J_per_mol_K": 367, "strongest_harmonic_infrared_bands_[cm⁻¹,km/mol]": [[148, 6], [283, 19], [304, 29], [752, 730]], "atoms_Å": "Ru 0.000 0.000 0.000; F -1.218 -1.281 -0.383; F 1.194 -0.859 -1.053; F 1.218 1.280 0.383; F -1.194 0.859 1.053; F 0.563 -0.995 1.401; F -0.563 0.995 -1.401"}}, {"species": "SiH4", "name": "silane", "formula": "H4Si", "smiles": "[SiH4]", "spin": "singlet"}, {"species": "RuHF5", "name": "pentafluorohydridoruthenium", "formula": "HF5Ru", "spin": "triplet", "⟨S²⟩_in_ωB97M-V": 2.018, "spins_tried": ["singlet", "triplet"], "electronic_energies_of_other_low_spins_over_this_one_kJ_per_mol": {"broken-symmetry singlet (a mixture of spins, with ⟨S²⟩ = 0.91 in ωB97M-V)": {"ωB97M-V": 28.4, "PBE0-D3(BJ)": 29.6, "r²SCAN-D4": 30.6, "ωB97M(2)": 25.9}}, "starts_relaxed": {"by the learned potential": 34, "by DFT, until clearly higher": 10}, "in_PBE0-D3(BJ)": {"bonds_to_the_centre": [{"ligand": "H", "count": 1, "distances_Å": {"Ru–H": 1.56}, "bond_order": 0.72, "relaxed_force_constant_N_per_m": 258, "ligand's_intrinsic_charge_e": 0.15}, {"ligand": "F", "count": 3, "distances_Å": {"Ru–F": 1.821}, "bond_order": 0.71, "relaxed_force_constant_N_per_m": 422, "ligand's_intrinsic_charge_e": -0.4}, {"ligand": "F", "count": 1, "distances_Å": {"Ru–F": 1.859}, "bond_order": 0.72, "relaxed_force_constant_N_per_m": 311, "ligand's_intrinsic_charge_e": -0.41}, {"ligand": "F", "count": 1, "distances_Å": {"Ru–F": 1.844}, "bond_order": 0.69, "relaxed_force_constant_N_per_m": 372, "ligand's_intrinsic_charge_e": -0.45}], "angles_degrees": {"F–Ru–F": [80, 84, 85, 87, 97, 102, 136, 144, 171], "F–Ru–H": [67, 78, 82, 106, 138]}, "centre's_charge_e": {"intrinsic": 1.97, "Bader": 2.31}, "centre's_intrinsic_spin_population": 1.53, "dipole_moment_D": 1.34, "highest_filled_level_eV": -10.49, "orbital_gap_eV": 4.12, "zero_point_energy_kJ_per_mol": 50.9, "entropy_at_298_K_J_per_mol_K": 375, "strongest_harmonic_infrared_bands_[cm⁻¹,km/mol]": [[696, 27], [727, 215], [745, 160], [885, 106], [2158, 42]], "atoms_Å": "Ru 0.000 0.000 0.000; H -0.755 -0.368 1.314; F 0.364 -0.770 -1.609; F 0.307 -1.755 0.531; F 1.725 0.351 0.486; F -1.755 -0.080 -0.560; F -0.350 1.681 0.587"}}, {"species": "SiH3F", "name": "fluorosilane", "formula": "H3FSi", "spin": "singlet", "starts_relaxed": {"by the learned potential": 16, "by DFT, until clearly higher": 3}, "in_PBE0-D3(BJ)": {"bonds_to_the_centre": [{"ligand": "H", "count": 3, "distances_Å": {"Si–H": 1.481}, "bond_order": 0.93, "relaxed_force_constant_N_per_m": 290, "ligand's_intrinsic_charge_e": -0.15}, {"ligand": "F", "count": 1, "distances_Å": {"Si–F": 1.601}, "bond_order": 0.66, "relaxed_force_constant_N_per_m": 518, "ligand's_intrinsic_charge_e": -0.57}], "angles_degrees": {"F–Si–H": [108], "H–Si–H": [111]}, "centre's_charge_e": {"intrinsic": 1.01, "Bader": 2.88}, "dipole_moment_D": 1.3, "highest_filled_level_eV": -9.79, "orbital_gap_eV": 9.32, "zero_point_energy_kJ_per_mol": 71.4, "entropy_at_298_K_J_per_mol_K": 239, "strongest_harmonic_infrared_bands_[cm⁻¹,km/mol]": [[717, 103], [871, 65], [954, 155], [979, 183], [2250, 287]], "atoms_Å": "Si 0.000 0.000 0.000; H 0.004 1.118 -0.970; H -0.949 0.270 1.104; H 1.362 -0.237 0.529; F -0.480 -1.324 -0.762"}}], "notes_on_the_results": {"doubts": ["By the learned potential, RuHF5 has a rearranged form, with 1 F–H bond formed and 1 Ru–H bond broken, that is about 272 kJ/mol lower. The values are for the intact form."]}, "run_times": ["search over shapes, conformers and spins, with the learned potential OrbMol-v2, 4 runs (5 to 7 atoms): 10 to 38 s each on 4 vCPUs (AMD EPYC, Intel Xeon).", "PBE0-D3(BJ) relaxations and vibrations, in the DFT code, 4 runs (5 to 7 atoms): 10 to 7,822 s each on 4 vCPUs (AMD EPYC).", "single points in four functionals, with PBE0's charges and bond orders, in the DFT code, 6 runs (5 to 7 atoms): 12 to 385 s each on 4 vCPUs (AMD EPYC).", "PBE0 single points without and with spin–orbit coupling, in the DFT code, 4 runs (5 to 7 atoms): 2 to 108 s each on 4 vCPUs (AMD EPYC).", "CCSD(T) in a triple-zeta basis, and MP2 in a quadruple-zeta one, in the DFT code (7 atoms): 1,443 s on 16 vCPUs (AMD EPYC).", "CCSD(T) in a triple-zeta basis, and MP2 in a quadruple-zeta one, in the DFT code, 2 runs (5 atoms): 4 to 5 s each on 4 vCPUs (AMD EPYC).", "CCSD(T) in a triple-zeta basis, and MP2 in a quadruple-zeta one, in the DFT code (7 atoms): 788 s on 8 vCPUs (AMD EPYC).", "search for the saddle point, with the learned potential OrbMol-v2 (12 atoms): 431 s on 4 vCPUs (AMD EPYC)."]}